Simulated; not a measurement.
{"formula": "TbDyCu2O4", "space_group": "P-3m1", "property": "effective masses", "method": {"name": "r²SCAN without spin–orbit coupling or phonons, as the bare bands' conductivity masses, averaged over each edge's carriers at 300 K", "program": "Our DFT code and BoltzTraP2 26.3.1"}, "notes": ["A carrier's mass is the harmonic mean over directions.", "The distance to the next band is the least at one k-point, among the states within 0.1 eV of the edge.", "Real 4f levels, which are left out, can lie within the gap, and then take the place of a band edge.", "The remaining notes are on the crystal's structure and ground state.", "Tb and Dy are calculated as trivalent, with their 4f electrons held in the core, so those moments and levels are left out. Their PAW files are pslibrary's, regenerated with an added f projector that was set by agreement with VASP.", "r²SCAN binds monovalent Cu in oxides too weakly against divalent Cu and the metal, by about 0.1 eV for each Cu atom in our test against measurement. So it makes Cu₂O unstable against CuO and Cu, though the real one is stable. Tb's filled 4f level can really lie above the anions' bands, and narrow the gap greatly.", "r²SCAN puts Cu's and Ag's filled d levels too high, so such a compound's gap is typically 0.8 to 1.5 eV too narrow, and can close."], "caution": "Some of these results are doubtful; see the notes after them.", "values": {"electron_mass_mₑ": 0.78, "electron_masses_by_direction_mₑ": {"in the ab plane": 0.74, "along c": 0.87}, "electron_density_of_states_mass_mₑ": 1.8, "effective_density_of_conduction_states_at_300_K_per_cm3": 6.1e+19, "conduction_bottom_at": "M", "distance_to_the_next_conduction_band_eV": 0.52, "hole_mass_mₑ": 3.4, "hole_masses_by_direction_mₑ": {"in the ab plane": 2.7, "along c": 7.6}, "hole_density_of_states_mass_mₑ": 14, "effective_density_of_valence_states_at_300_K_per_cm3": 1.3e+21, "valence_top_at": "H", "distance_to_the_next_valence_band_eV": 0.0}, "structure": {"cell": {"a": 3.545, "c": 11.33}, "sites": [["Tb", "1a", 0, 0, 0], ["Dy", "1b", 0, 0, 0.5], ["Cu", "2d", "1/3", "2/3", 0.2508], ["O", "2d", "1/3", "2/3", 0.0913], ["O", "2d", "1/3", "2/3", 0.4102]], "relaxed_in": "r²SCAN", "starting_structure": "a calculated one from the Open Quantum Materials Database"}, "ground_state": {"method": "r²SCAN", "program": "our DFT code", "energy_above_hull_meV_per_atom": 24, "magnetic_order_without_4f_moments": "none"}, "notes_on_the_results": {"notes": ["Two bands meet at the valence top, to within 5 meV."], "on_the_method": {"known_error": "We have no test on bands as narrow as its holes', whose masses depend strongly on the functional, and whose real carriers often hop as small polarons."}}, "run_times": {"this_property": ["Our DFT code, r²SCAN single point with band energies (8 atoms, 98 k-points, bands at 69 k-points): 9 s on 4 vCPUs (Intel Xeon).", "Our DFT code, r²SCAN single point with band energies, 4 runs (8 atoms, 98 k-points): from 5 s (bands at 255 k-points) to 11 s (bands at 320 k-points) on 16 vCPUs (Intel Xeon), summing to 31 s.", "BoltzTraP2, band interpolation and Boltzmann transport (8 atoms, 8 bands, 570 irreducible k-points): 11 s on 4 vCPUs (AMD EPYC).", "Together these used 9.6 vCPU-minutes."]}}